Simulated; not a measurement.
{"formula": "Sb2O(SO4)(TeO3)", "space_group": "P-1", "property": "Seebeck coefficient against doping and temperature", "of": {"carriers": "electrons"}, "method": {"name": "Boltzmann equation at a constant relaxation time, on r²SCAN's bands with spin–orbit coupling", "program": "The DFT code and BoltzTraP2 26.3.1", "known_error": "In our only tests with gaps over 1 eV in r²SCAN, on three oxides and TiCoSb, whose gaps reach 2.2 eV, it fell short of all 14 measured coefficients, typically by a third. Our checks add no k-points between the lines that a note describes, so a value can occasionally be off by several times what they show, above all where many bands cross near an edge, as in a supercell."}, "notes": ["Each mass is that of one parabolic band with as many electrons and the same conductivity or Seebeck coefficient.", "The values without an axis are for grains of all orientations side by side. In so low a symmetry the axes are the conductivity's principal ones, which are found anew at each doping and temperature.", "While one sign of carrier conducts, the coefficient depends on how the relaxation time changes with energy, and not on its length. The second set of values has scattering in proportion to the density of states, which in doped crystals missed measurements by more, nearly always falling short, and sometimes had the wrong sign.", "The highest power factor is sought among the dopings of 10¹⁷ to 10²¹ per cm³ that give the coefficient the carriers' own sign, and leave the Fermi level within 0.5 eV of the gap.", "Doping only moves the Fermi level in the static crystal's bands, which is crude at 10²¹ per cm³. Phonon drag and polarons are left out, and whether the crystal can be so doped or so heated isn't calculated.", "The remaining notes are on the crystal's structure and ground state.", "The gap in r²SCAN is typically 20 to 30% too narrow, by our tests."], "structure": {"cell": {"a": 5.631, "b": 7.328, "c": 9.638, "alpha": 96.9, "beta": 90.74, "gamma": 110.42}, "sites": [["Sb", "2i", 0.1509, 0.1256, 0.1936], ["Sb", "2i", 0.1514, 0.8353, 0.5015], ["Te", "2i", 0.2194, 0.5348, 0.7677], ["S", "2i", 0.3991, 0.7492, 0.1104], ["O", "2i", 0.0555, 0.0337, 0.3819], ["O", "2i", 0.0593, 0.7039, 0.7036], ["O", "2i", 0.1468, 0.3818, 0.5853], ["O", "2i", 0.276, 0.861, 0.2103], ["O", "2i", 0.2671, 0.5385, 0.1165], ["O", "2i", 0.3312, 0.1895, 0.8469], ["O", "2i", 0.3629, 0.7954, 0.9666], ["O", "2i", 0.4685, 0.3117, 0.2973]], "relaxed_in": "r²SCAN", "starting_structure": "a calculated one from the Open Quantum Materials Database"}, "values": {"net_doping_per_cm3": [1e+18, 1e+19, 1e+20, 1e+21], "seebeck_coefficient_microvolt_per_K": {"300 K": [-657, -459, -265, -88], "600 K": [-725, -527, -329, -134], "900 K": [-756, -558, -359, -161]}, "seebeck_coefficient_with_scattering_by_density_of_states_microvolt_per_K": {"300 K": [-597, -400, -208, -65], "600 K": [-690, -492, -296, -114], "900 K": [-735, -536, -339, -147]}, "seebeck_coefficient_by_axis_microvolt_per_K": {"best conducting": {"300 K": [-667, -469, -275, -97], "600 K": [-731, -533, -334, -135], "900 K": [-756, -558, -359, -157]}, "second": {"300 K": [-636, -438, -242, -53], "600 K": [-698, -500, -302, -112], "900 K": [-740, -541, -344, -156]}, "third": {"300 K": [-672, -474, -281, -120], "600 K": [-774, -575, -378, -183], "900 K": [-802, -603, -404, -195]}}, "conductivity_over_relaxation_time_1e18_per_ohm_m_s": {"300 K": [0.012, 0.12, 1.1, 8.7], "600 K": [0.0082, 0.082, 0.81, 6.8], "900 K": [0.0064, 0.064, 0.63, 5.5]}, "conductivity_over_relaxation_time_by_axis_1e18_per_ohm_m_s": {"best conducting": {"300 K": [0.021, 0.21, 2.1, 18], "600 K": [0.016, 0.16, 1.6, 14], "900 K": [0.013, 0.13, 1.3, 11]}, "second": {"300 K": [0.011, 0.11, 1.1, 6.4], "600 K": [0.0065, 0.065, 0.63, 4.6], "900 K": [0.0045, 0.045, 0.44, 3.6]}, "third": {"300 K": [0.0019, 0.019, 0.18, 1.6], "600 K": [0.0018, 0.018, 0.17, 1.7], "900 K": [0.0017, 0.017, 0.17, 1.6]}}, "fermi_level_above_the_conduction_band_bottom_eV": {"300 K": [-0.14, -0.08, -0.02, 0.07], "600 K": [-0.33, -0.21, -0.09, 0.05], "900 K": [-0.55, -0.37, -0.19, 0.01]}, "conductivity_mass_in_electron_masses": {"300 K": [2.4, 2.4, 2.5, 3.3], "600 K": [3.4, 3.4, 3.5, 4.2], "900 K": [4.4, 4.4, 4.5, 5.2]}, "seebeck_mass_in_electron_masses": {"300 K": [3.6, 3.6, 3.6, 3.1], "600 K": [3.0, 3.0, 3.0, 2.6], "900 K": [2.5, 2.5, 2.5, 2.2]}, "highest_power_factor_over_relaxation_time_1e10_W_per_m_K2_s": {"300 K": 10, "600 K": 14, "900 K": 15}, "doping_at_that_power_factor_per_cm3": {"300 K": 3e+20, "600 K": 5e+20, "900 K": 7e+20}, "seebeck_coefficient_at_that_power_factor_microvolt_per_K": {"300 K": -171, "600 K": -189, "900 K": -194}, "gap_of_these_bands_eV": 3.84}, "ground_state": {"method": "r²SCAN", "program": "dft", "energy_above_hull_meV_per_atom": 0, "magnetic_order": "none"}, "notes_on_the_results": {"notes": ["The bands have a gap of 3.84 eV, against a gap of 3.90 eV without spin–orbit coupling.", "Within 0.3 eV of their bottom, the conduction bands have minima at the zone-boundary point k = (0.5, 0, −0.5) (one valley), at the zone-boundary point k = (0.5, 0, 0) (one valley, 0.15 eV higher) and at Γ (one valley, 0.30 eV higher). Here k is in the reciprocal axes of the conventional cell. Valleys with a barrier of under 15 meV between them count as one. Where two bands cross, the interpolation can make the crossing look like a valley.", "The sums count the calculated bands' states within 1.2 eV of the band edges, with BoltzTraP2's limit on the Fermi function's argument (fd._FD_XMAX) set to 60. For the second set, our script finds the mean squared velocity at each energy in bins of 0.005 meV, on up to eight randomly shifted k-meshes.", "BoltzTraP2 interpolated the bands from 796 k-points that symmetry leaves distinct, and misses further points near the edges by about 1 meV. The crystal's lattice planes lie up to 9.6 Å apart, so each k-point near a band edge was put on a line of 12 across the zone, at right angles to those planes. As a check, the sums were repeated with lines of half as many, and with a Fourier series that is smoother from one line to the next, each time with other random shifts. That changes the given tables of Seebeck coefficients and conductivities by 1% or less, with a coefficient's size taken as at least 86 μV/K and at most 500."]}, "run_times": {"this_property": ["r²SCAN+SOC single point with band energies, 3 runs (24 atoms, 24 k-points): from 48 s (bands at 61 k-points) to 82 s (bands at 126 k-points) on 16 vCPUs (AMD EPYC), summing to 3.0 min.", "r²SCAN+SOC single point with band energies, 3 runs (24 atoms, 24 k-points): from 2.1 min (bands at 176 k-points) to 11 min (bands at 177 k-points) on 16 vCPUs (Intel Xeon), summing to 18 min.", "BoltzTraP2, band interpolation and Boltzmann transport, 3 runs (24 atoms, 16 bands): from 11 s to 19 s (both of those: 796 irreducible k-points) on 4 vCPUs (AMD EPYC), summing to 45 s.", "BoltzTraP2, band interpolation and search for valleys (24 atoms, 16 bands, 273 irreducible k-points): 2 s on 4 vCPUs (AMD EPYC).", "Together these used 5.7 vCPU-hours."]}}